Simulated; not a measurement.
{"formula": "C16H17BrO4", "space_group": "P2_1", "property": "effective masses", "method": {"name": "r²SCAN+rVV10 without spin–orbit coupling or phonons, as the bare bands' conductivity masses, averaged over each edge's carriers at 300 K", "program": "The DFT code and BoltzTraP2 26.3.1"}, "notes": ["A carrier's mass is the harmonic mean over directions.", "The distance to the next band is the least at one k-point, among the states within 0.1 eV of the edge.", "A density-of-states mass gives the effective density of states at 300 K, and can lie under the conductivity mass where a band isn't parabolic.", "Values are capped at 50 mₑ. A heavier mass is only rough, and the interpolation's noise can make it far too light.", "Coordinates of k are in the reciprocal axes of the conventional cell.", "The remaining notes are on the crystal's structure and ground state.", "In a crystal of molecules, the gap in r²SCAN+rVV10 was typically 35 to 45% narrower than by G₀W₀ in our tests."], "structure": {"cell": {"a": 11.144, "b": 6.892, "c": 11.193, "beta": 117.78}, "sites": [["C", "2a", 0.0316, 0, 0.4236], ["C", "2a", 0.03, 0.6981, 0.9375], ["C", "2a", 0.0312, 0.6767, 0.0614], ["C", "2a", 0.0994, 0.4889, 0.7075], ["C", "2a", 0.1408, 0.6832, 0.787], ["C", "2a", 0.1501, 0.6183, 0.1722], ["C", "2a", 0.1463, 0.6633, 0.9241], ["C", "2a", 0.2668, 0.052, 0.5078], ["C", "2a", 0.264, 0.6036, 0.0367], ["C", "2a", 0.2669, 0.5802, 0.1614], ["C", "2a", 0.2746, 0.7228, 0.7879], ["C", "2a", 0.2929, 0.0536, 0.8903], ["C", "2a", 0.306, 0.571, 0.7302], ["C", "2a", 0.3627, 0.0828, 0.4493], ["C", "2a", 0.35, 0.9029, 0.8331], ["C", "2a", 0.4266, 0.528, 0.7127], ["H", "2a", 0.0602, 0.2028, 0.9299], ["H", "2a", 0.0629, 0.2407, 0.1501], ["H", "2a", 0.0664, 0.7946, 0.73], ["H", "2a", 0.086, 0.3741, 0.7676], ["H", "2a", 0.1896, 0.0886, 0.8137], ["H", "2a", 0.2861, 0.9975, 0.9782], ["H", "2a", 0.2733, 0.1657, 0.5783], ["H", "2a", 0.2828, 0.9124, 0.5587], ["H", "2a", 0.3433, 0.2212, 0.396], ["H", "2a", 0.3562, 0.5745, 0.03], ["H", "2a", 0.3593, 0.5316, 0.2471], ["H", "2a", 0.3557, 0.1836, 0.9177], ["H", "2a", 0.3525, 0.9664, 0.379], ["H", "2a", 0.3978, 0.5173, 0.6051], ["H", "2a", 0.467, 0.0835, 0.5306], ["H", "2a", 0.5023, 0.641, 0.7588], ["H", "2a", 0.4678, 0.3866, 0.758], ["O", "2a", 0.0451, 0.9605, 0.5342], ["O", "2a", 0.1303, 0.054, 0.3956], ["O", "2a", 0.2096, 0.4319, 0.6822], ["O", "2a", 0.4529, 0.9376, 0.822], ["Br", "2a", 0.1481, 0.5752, 0.3395]], "relaxed_in": "r²SCAN+rVV10", "starting_structure": "a measured one from the Crystallography Open Database"}, "values": {"electron_mass_mₑ": 18, "electron_masses_by_direction_mₑ": {"along b": 7.3, "along c": 40, "normal to the bc plane": "over 50"}, "electron_density_of_states_mass_mₑ": 11, "effective_density_of_conduction_states_at_300_K_per_cm3": 9.6e+20, "conduction_bottom_at": "near k = (0.27, 0, 0.33)", "distance_to_the_next_conduction_band_eV": 0.0, "hole_mass_mₑ": 26, "hole_masses_by_direction_mₑ": {"along b": 15, "along c": 22, "normal to the bc plane": "over 50"}, "hole_density_of_states_mass_mₑ": 13, "effective_density_of_valence_states_at_300_K_per_cm3": 1.1e+21, "valence_top_at": "zone-boundary point k = (0.5, 0, 0)", "distance_to_the_next_valence_band_eV": 0.0}, "ground_state": {"method": "r²SCAN+rVV10", "program": "dft", "energy_above_hull_meV_per_atom": 208, "magnetic_order": "none"}, "notes_on_the_results": {"notes": ["Electrons, whose edge lies at a point near k = (0.27, 0, 0.33): 7.29 mₑ along b, 40.5 along c and 200 normal to the bc plane, with a harmonic mean of 18.0. Their density-of-states mass, with all bands and valleys, is 11.4 mₑ. At the edge's own wavevector, the next band lies 0.03 eV higher. Among the states within 0.1 eV of the edge, that vertical distance falls to zero.", "The valence band comes within 0.02 eV of its top at a point near k = (0.27, 0, 0.33) too.", "Holes, whose edge lies at the zone-boundary point k = (0.5, 0, 0): 14.6 mₑ along b, 21.8 along c and 330 normal to the bc plane, with a harmonic mean of 25.6. Their band comes within 0.02 eV of that edge at a point near k = (0.27, 0, 0.33), where the gap counts as direct. Their density-of-states mass, with all bands and valleys, is 12.7 mₑ. At the edge's own wavevector, the next band lies 0.10 eV lower. Among the states within 0.1 eV of the edge, that vertical distance falls to zero.", "The remaining notes are on the crystal's structure and ground state.", "Its volume ends 9% smaller and its cell's b ends 6% shorter than in the measured structure from which it began. The calculation leaves out thermal and zero-point expansion."], "on_the_method": {"known_error": "We have no test on crystals of molecules or on bands as narrow as its electrons' and holes', whose masses depend strongly on the functional, and whose real carriers often hop as small polarons."}}, "run_times": {"this_property": ["r²SCAN+rVV10 single point with band energies, 5 runs (76 atoms, 12 k-points): from 20 s (bands at 1 k-point) to 4.4 min (bands at 320 k-points) on 16 vCPUs (Intel Xeon), summing to 11 min.", "BoltzTraP2, band interpolation and Boltzmann transport (76 atoms, 9 bands, 92 irreducible k-points): 2 s on 4 vCPUs (AMD EPYC).", "Together these used 2.8 vCPU-hours."]}}